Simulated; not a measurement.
{"fragment": "CH2CHNCH", "formula": "C3H4N", "face": "NiAl(100)", "about": "Part of a network of reactions for the thermal atomic layer deposition of NiAl on itself. The slab was cut from the crystal at rev-vdW-DF2's lattice (a = 2.881 Å), and is 8.6 Å thick, with its lowest 57% of atoms held and Al outermost. In rev-vdW-DF2 its surface energy is 26% above that of the lowest face that was tried, (110), at chemical potentials midway between those of the film's equilibria with its two neighbouring solids. In rev-vdW-DF2's tests of this slab with Cl, CO and an adatom, a finer k-mesh than the energies' moved an energy of adsorption by up to 0.02 eV (1.4%), a wider cell (where the site was the same) by 0.007 eV (0.4%), and more held layers by 0.03 eV (1.9%), where the percentages are of those energies' mean size.", "method": "Plane-wave PAW DFT. rev-vdW-DF2 made the structures and vibrations, from starts that learned potentials proposed, and r²SCAN+rVV10, optB88-vdW and RPBE are single points on those structures. optB88-vdW is close kin to rev-vdW-DF2, so their agreement shows little, and RPBE has no dispersion, so it binds large fragments too weakly. A star marks what is adsorbed. Each fragment is alone in its cell on a clean face, where a film that grows is crowded and rough. Energies are electronic, with no zero-point energy unless they say so. The slab is Al48Ni36, with its lowest 48 atoms held, in a cell of 1.00 nm² by 27.5 Å, with a dipole correction. Its k-mesh is 2×2 shifted for structures and 3×3 shifted for energies, which are extrapolated from a Gaussian smearing of 0.2 eV. Each energy had a search for lower electronic states. rev-vdW-DF2's also tested for a magnet, and the other methods have spin only where it found one. Free molecules and solids were relaxed in rev-vdW-DF2 too, in cells and meshes of their own, and each method has one cutoff for them and the slab. Atoms count as bonded within 1.22 times the sum of their covalent radii plus 0.1 Å, and hollows of different stacking aren't told apart. Wavenumbers are with the slab held still, so by the reduced mass the stretch of a bond to one of its atoms is too low, by up to about half where that atom is much the lighter.", "search": "The learned potential PET-MAD relaxed 112 starts, which were made by docking it at random sites. It then tried 64 changes to the lowest. Another learned potential relaxed 144 more starts. DFT relaxed 5 of the proposed structures.", "known_errors": ["Against 9 binding energies of H, O and small molecules on Ru, Rh and Ir, derived from measurements, the mean absolute error was 0.33 eV (29% of the mean size) in rev-vdW-DF2, 0.49 (43%) in r²SCAN+rVV10, 0.33 (29%) in optB88-vdW and 0.29 (25%) in RPBE. In rev-vdW-DF2, all of them were too strong. RPBE's error is mostly that of NH₃ and two alkanes, which it binds too weakly or not at all. In rev-vdW-DF2, 7 differences between them of over 0.2 eV (0.61 on average) were 25% off, and 100% had the right sign. So rev-vdW-DF2 missed our pass mark (0.2 eV and 25%, with differences under 50% off and 85% right in sign). Trends between faces are barely tested. No measured case had a halogen, a precursor or a large ligand, or was on Mo or a compound.", "A random 75 early fragments were searched again, about three times as hard and from another seed. In rev-vdW-DF2 that found a state over 0.1 eV lower (3% of a mean formation energy) in 6 of them, by at most 0.8 eV. The larger ones among them had had about 50 to 65 starts on PET-MAD, where later ones have 112."], "first_starts_that_became_something_else_on_PET-MAD": {"CH2CNCH* + H*": 2, "CH2CHNC* + H*": 1, "cyclo[CH2CHNCH]*": 1}, "formation_energy_eV": {"reaction": "3 CH4(g) + NH3(g) → CH2CHNCH* + 5.5 H2(g)", "rev-vdW-DF2": 2.5, "r²SCAN+rVV10": 2.94, "optB88-vdW": 2.35, "RPBE": 3.8, "range": "1.45 eV, 50% of their mean size (0.59 eV without RPBE)", "signs": "agree"}, "in_rev-vdW-DF2": {"bonded": "C to 2 Al; N to 1 Al; C to 1 Al (×2)", "bonds_to_the_slab_Å": {"C1–Al(s)": [2.0, 2.12], "N3–Al(s)": [1.97], "C4–Al(s)": [2.52], "C6–Al(s)": [2.22]}, "own_bonds_Å": {"C1–H2": 1.1, "C1–N3": 1.48, "N3–C4": 1.34, "C4–H5": 1.1, "C4–C6": 1.41, "C6–H7": 1.09, "C6–H8": 1.09}, "bader_charge_e": -2.17, "bader_charges_e": {"C1": -0.92, "H2": 0.02, "N3": -1.35, "C4": 0.42, "H5": 0.03, "C6": -0.44, "H7": 0.03, "H8": 0.04}, "work_function_eV": {"clean": 4.22, "with_it": 4.01}, "largest_move_of_a_slab_atom_Å": 0.25, "poses_and_their_eV_above_it_on_the_structures_mesh": [["C to 2 Al; N to 1 Al; C to 1 Al (×2)", 0.0], ["C to 2 Al; N to 2 Al", 0.04], ["C to 2 Al; N to 2 Al; C to 1 Al (×2)", 0.05], ["C to 2 Al; N to 2 Al", 0.07], ["C to 2 Al; N to 1 Al; C to 1 Al", 0.14]], "structure_Å": "C1 0.00 0.00 1.48; H2 -0.36 0.38 2.46; N3 0.94 -1.12 1.68; C4 2.16 -0.87 2.18; H5 2.79 -1.75 2.33; C6 2.79 0.40 2.27; H7 3.78 0.43 2.73; H8 2.18 1.29 2.42; Al(s) 0.42 1.55 0.10; Al(s) -1.25 -0.58 0.03; Al(s) 1.18 -2.19 0.05; Al(s) 2.97 0.24 0.06"}, "run_times": ["a search for a fragment's poses with the learned potential PET-MAD (92 atoms): 324 s on 16 vCPUs (Intel Xeon).", "relaxations with a learned potential, and not DFT (92 atoms): 15 s on one shared H100.", "rev-vdW-DF2 relaxation of a slab, 6 runs (84 to 92 atoms): 53 to 264 s each on 16 vCPUs (AMD EPYC, Intel Xeon).", "rev-vdW-DF2 single point on a slab, with a search for lower electronic states, 4 runs (84 to 92 atoms): 37 to 309 s each on 16 vCPUs (AMD EPYC, Intel Xeon).", "r²SCAN+rVV10 single point on a slab, with a search for lower electronic states, 2 runs (84 to 92 atoms): 130 to 145 s each on 16 vCPUs (AMD EPYC).", "optB88-vdW single point on a slab, with a search for lower electronic states, 2 runs (84 to 92 atoms): 44 to 73 s each on 16 vCPUs (AMD EPYC, Intel Xeon).", "RPBE single point on a slab, with a search for lower electronic states, 2 runs (84 to 92 atoms): 41 to 44 s each on 16 vCPUs (AMD EPYC, Intel Xeon).", "rev-vdW-DF2 force constants of an adsorbate by finite differences in the DFT code, 2 runs (92 atoms): 280 to 420 s each on 16 vCPUs (AMD EPYC)."]}